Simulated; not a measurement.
{"molecule": "Ti(OMe)", "what": "The cross section and rate for the ionisation of methoxotitanium by electrons, with its polarisability, in the gas", "formula": "CH3OTi", "ligands": {"OMe": "methoxo"}, "about": "Each species is calculated as one molecule in vacuum, in its lowest form found. Molecules are chosen to fill series, and some have never been made.", "series": ["The ions of M(OMe), in the gas", "The ions of TiX, in the gas", "The ions of TiClₙ(OMe), in the gas", "The ions of Ti(OMe)ₙ, in the gas"], "method": {"structure": "The lowest form found of the neutral, a quartet, from starts that the learned potential OrbMol-v2 proposed. It was relaxed in ωB97X-D3(BJ), in PySCF.", "cross_section": "The binary-encounter-Bethe (BEB) model of Kim and Rudd (Phys. Rev. A 50, 3954), a formula with no fitted constant, on the binding and kinetic energies of Hartree–Fock orbitals from PySCF 2.15.1. Those are in def2-TZVP. The level with the largest share (94%) of the orbital that ωB97X-D3(BJ)'s ion lacks is moved to ωB97M-V's vertical ionisation energy, as is any that lies above that, and the others keep Hartree–Fock's energies, which are often too deep. The rates depend strongly on those levels, so they're rougher than the peak. It's the total over all the ions that a collision gives, but leaves out excitation followed by autoionisation. Orbitals of like energies are listed together. Atoms beyond Ne have that basis uncontracted, and SBKJC core potentials, after Huo and Kim (Chem. Phys. Lett. 319, 576). Ionisation from those cores is left out.", "on_G₀W₀'s_levels": "The same sum, on ωB97X-D3(BJ)'s orbitals in that basis, with their binding energies from PySCF's G₀W₀ (density-fitted, by analytic continuation), and with no level moved. Each estimates a band of the photoelectron spectrum, without spin–orbit coupling, though beyond about 20 eV a real band often breaks up into satellites. Levels that DFT puts deeper than 40 eV only keep DFT's energies, and are marked so. A level's make-up is Löwdin's, in the free atoms' orbitals. Each spin has levels of its own, which only roughly stand for the ion's multiplets.", "dipole_and_polarisability": "ωB97M-V without its VV10 term, in PySCF, with all electrons in x2c-TZVPPall and diffuse functions. The polarisability is the electronic part alone, from the dipole in small static fields."}, "checks_against_measurements": ["On 1 measured peak cross section of a transition metal's compound, BEB on Hartree–Fock's levels is off by 0.30 Å² (2.0%), but that is too few to judge. BEB on G₀W₀'s levels is off by 9.7%.", "The rates, and the cross sections away from the peak, aren't checked.", "On 23 measured first photoelectron bands of transition metals' compounds (mostly closed shells), G₀W₀ is off by a mean of 0.25 eV (2.6%) and at most 0.7 eV, which passes the limit of 5% that was set beforehand. Their deeper levels aren't checked.", "On 16 measured polarisabilities (of hydrides, halides, three metallocenes and OsO4), ωB97M-V is off by a mean of 0.31 Å³ (3.6%), which passes the limit of 6% that was set beforehand, as do its trends. It had no case like this one, so this counts as unchecked."], "doubts": ["Some of these results are doubtful; see the notes after them."], "vertical_ionisation_energy_eV": {"ωB97M-V": 6.19, "PBE0-D3(BJ)": 6.27, "r²SCAN-D4": 6.2, "B2GP-PLYP-D3(BJ)": 6.16, "CCSD(T)": 6.38}, "Hartree–Fock_orbitals_[binding_eV,kinetic_eV,electrons]": [[6.3, 9.7, 1, "moved to the ionisation energy"], [9.6, 88.4, 2], [11.2, 51.3, 2], [11.8, 62.1, 2], [15.9, 54.3, 2], [16.1, 33.6, 4], [24.0, 43.9, 2], [34.6, 71.3, 2], [45.2, 64.9, 2], [46.7, 63.7, 1], [50.1, 64.7, 3], [76.0, 36.6, 1], [79.7, 36.7, 1], [306.1, 436.0, 2], [557.6, 794.4, 2]], "BEB_cross_section_Å²": {"8 eV": 0.731, "10 eV": 1.43, "12 eV": 2.14, "15 eV": 3.23, "20 eV": 4.93, "30 eV": 7.09, "50 eV": 8.64, "70 eV": 8.93, "100 eV": 8.65, "200 eV": 6.95, "500 eV": 4.17, "1000 eV": 2.56}, "its_peak": {"eV": 70, "Å²": 8.93}, "BEB_rate_coefficient_for_Maxwellian_electrons_m³_per_s": {"kT = 2 eV": {"value": 1.7e-15, "with_the_methods'_highest_and_lowest_ionisation_energies": [1.5e-15, 1.7e-15]}, "kT = 3 eV": {"value": 6.6e-15, "with_the_methods'_highest_and_lowest_ionisation_energies": [6e-15, 6.7e-15]}, "kT = 5 eV": {"value": 2.4e-14, "with_the_methods'_highest_and_lowest_ionisation_energies": [2.3e-14, 2.5e-14]}, "kT = 10 eV": {"value": 8.4e-14, "with_the_methods'_highest_and_lowest_ionisation_energies": [8.1e-14, 8.5e-14]}}, "on_G₀W₀'s_levels": {"G₀W₀_levels_[binding_eV,kinetic_eV,electrons,make-up]": [[6.5, 16.5, 1, "84% Ti 4s"], [6.8, 95.0, 2, "86% Ti 3d"], [10.2, 55.4, 4, "66% O 2p"], [14.8, 56.8, 1, "57% O 2p, 21% C 2p"], [14.9, 47.4, 1, "43% O 2p, 32% C 2p"], [15.0, 32.5, 3, "49% C 2p, 25% H 1s"], [15.0, 42.0, 1, "38% C 2p, 35% O 2p"], [21.5, 46.1, 2, "35% C 2s, 32% H 1s"], [29.6, 71.3, 2, "63% O 2s"], [40.4, 64.5, 2, "100% Ti 3p", "DFT's"], [41.7, 63.4, 1, "97% Ti 3p", "DFT's"], [43.0, 64.4, 3, "99% Ti 3p", "DFT's"], [66.1, 36.4, 1, "99% Ti 3s", "DFT's"], [68.0, 36.6, 1, "99% Ti 3s", "DFT's"], [280.2, 435.6, 2, "99% C 1s", "DFT's"], [521.7, 793.8, 2, "100% O 1s", "DFT's"]], "BEB_cross_section_Å²": {"8 eV": 0.598, "10 eV": 1.39, "12 eV": 2.35, "15 eV": 3.59, "20 eV": 5.66, "30 eV": 8.19, "50 eV": 10.1, "70 eV": 10.4, "100 eV": 10.1, "200 eV": 8.12, "500 eV": 4.86, "1000 eV": 2.97}, "its_peak": {"eV": 71, "Å²": 10.4}, "BEB_rate_coefficient_for_Maxwellian_electrons_m³_per_s": {"kT = 2 eV": 1.6e-15, "kT = 3 eV": 6.9e-15, "kT = 5 eV": 2.7e-14, "kT = 10 eV": 9.6e-14}, "agreement": "Its first level, at 6.47 eV, is 5% above ωB97M-V's vertical ionisation energy. Its peak is 17% above that on Hartree–Fock's levels, and its rate at kT = 3 eV is 3% above theirs."}, "in_ωB97M-V": {"dipole_moment_D": 0.8, "mean_polarisability_Å³": 17.5}, "atoms_in_ωB97X-D3(BJ)_Å": "Ti 0.000 0.000 0.000; C -0.019 1.684 -2.732; O -0.021 0.967 -1.540; H -0.282 2.735 -2.557; H 0.971 1.656 -3.204; H -0.745 1.266 -3.441", "notes_on_the_results": {"doubts": ["The methods disagree on the spin of Ti(OMe): the doublet is lower in ωB97M-V, by up to 0.06 eV. The relaxed Ti(OMe) is taken as the quartet in every method."]}, "run_times": ["ωB97X-D3(BJ) relaxations of a neutral species, with its vibrations, and its single points in four functionals and with spin–orbit coupling, and its ions at that structure, its Hartree–Fock orbitals and its dipole in small fields, in PySCF (6 atoms): 701 s on 4 vCPUs (AMD EPYC).", "ωB97X-D3(BJ) single points of a neutral and its cation, with the neutral's Hartree–Fock orbitals and G0W0 levels, in PySCF (6 atoms): 46 s on 4 vCPUs (Intel Xeon)."]}